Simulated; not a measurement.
{"formula": "SrHgUBr6", "space_group": "P-31c", "property": "magnetic ground state among collinear orders", "method": {"name": "r²SCAN+rVV10", "program": "dft", "known_error": "On compounds of Ce, Yb and the actinides in our tests, it told rightly whether a magnet has a net moment or is an antiferromagnet in 29 of 41, and gave moments to 30 of 43 that have no magnetic order. Its competing phases and elements may have used any of our builds. Put on one zero, their energies agreed within 0.13 meV per atom in nine of ten, but about one magnetic run in fifty ended in another state."}, "notes": ["The moments are spins alone, and a site's is that within a sphere whose radius is about 0.4 of its atom's shortest bond.", "The values with spin–orbit coupling rest on a further run, with no atom moved and the spins started along c. All the others leave it out. A small change in an actinide's spin doesn't show that the coupling matters little.", "A partly filled 5f shell has several states in r²SCAN, and a calculation can end in one that is up to 0.1 eV per atom above the lowest, with another gap and another ranking of the magnetic orders.", "The moments on uranium are the spins alone, without the orbital moment, which opposes the spin and is usually as large or larger. The real moments on uranium, and their order, may be quite different, or they may vanish.", "r²SCAN puts the filled 5f levels of uranium too high and the empty ones too low, so the real gap may be much wider than r²SCAN's, as it was by 1.5 to 2 eV in our tests of three dioxides.", "With spin–orbit coupling a gap in r²SCAN+rVV10 is usually too narrow, so it needn't be nearer the real one than the gap without."], "caution": "Some of these results are doubtful; see the notes after them.", "values": {"magnetic_order": "ferromagnetic", "kind_of_order_is_decided_in_this_method": false, "net_moment_μB_per_formula_unit": 2.0, "magnetisation_T": 0.065, "site_moments_μB": {"U": 1.99}, "with_spin_orbit": {"sizes_of_spin_moments_μB": {"U": 1.87}, "net_spin_moment_μB_per_formula_unit": 1.9}, "without_it_on_the_same_k_points": {"sizes_of_spin_moments_μB": {"U": 1.99}, "net_spin_moment_μB_per_formula_unit": 2.0}, "list_of_orders": [{"order": "spins opposed in none of the U–U pairs at 7.70 Å and half at 8.27 Å", "energy_meV_per_magnetic_atom": -0.1}, {"order": "parallel spins", "energy_meV_per_magnetic_atom": 0}, {"order": "spins opposed in 2/3 of the U–U pairs at 7.70 Å and 2/3 at 8.27 Å", "energy_meV_per_magnetic_atom": 0.5}, {"order": "spins opposed in none of the U–U pairs at 7.70 Å and all at 8.27 Å", "energy_meV_per_magnetic_atom": 0.5}]}, "structure": {"cell": {"a": 7.704, "c": 13.936}, "sites": [["Sr", "2c", "1/3", "2/3", 0.25], ["Hg", "2b", 0, 0, 0], ["U", "2d", "2/3", "1/3", 0.25], ["Br", "12i", 0.025, 0.398, 0.6299]], "relaxed_in": "r²SCAN+rVV10", "starting_structure": "a calculated one from the Alexandria database"}, "ground_state": {"method": "r²SCAN+rVV10", "program": "dft", "energy_above_hull_meV_per_atom": 111}, "notes_on_the_results": {"notes": ["By their coarse meshes of k-points, the list's energies can be several meV off.", "The crystal's relaxation moved far from the starting structure.", "The crystal's strongest bonds, judged by their lengths, formed layers before its relaxation, and now form a three-dimensional network.", "The magnetic order is undecided, since the lowest states are too close to rank with confidence. One of them has opposed spins and no net moment, and the values are for another. The spins lie 7.7 Å or more apart and hardly couple, so they would be paramagnetic at all but the lowest temperatures.", "No state is clearly lower than this one, of those found from 12 collinear starts. The list's distances and energies, per U, are from rougher runs with fewer k-points, on the structure relaxed from parallel spins. With the full k-points, and relaxed only where that promised a gain, the best other state lies 0.1 meV per U lower. That is so slight that parallel spins are shown by convention. The gap depends on the order: in r²SCAN+rVV10 and on the same k-points, another state, with opposed spins and no net moment, has a gap that is 0.06 eV wider. In the rougher runs, an opposed order at +0.6 meV per U has a gap in r²SCAN+rVV10 that is 0.11 eV wider than parallel spins'. The list leaves out further states, from +0.5 up.", "A run with spin–orbit coupling can settle in several states, so it was started both afresh and from the saved density of a run without the coupling. The start from the density gives the values with the coupling, since it ended 142 meV per uranium atom below the fresh start, which had a gap of 0.10 eV. These starts can't rule out a still lower state. Each run that read the density was on the DFT code, and its time includes a repeat of the run that saved it."]}}